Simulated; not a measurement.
{"capacitor": "A film of tetragonal (P4mm) PbTiO₃ (001), 17 cation planes thick, ending in PbO, at the polar bulk's lattice, between Ni-ended NiAl(001) electrodes", "model": "It's a periodic stack at 0 K, which starts as one domain with abrupt, coherent interfaces, though the search may move their outermost anions. One slab of the electrode joins the film's top to the next image's bottom, which shorts the capacitor. The cell's area is 15.0 Å², each plane has 1 of the film's cations, and the electrodes are strained onto it. All but three planes at each face of the film move sideways as one, so in its middle the octahedra can't tilt, nor the film polarise in its plane. Each electrode is centred on the fourfold axis of a simple perovskite's cell, and the stack is held to whatever symmetry it has.", "method": "Plane-wave PAW DFT in VASP 6.6.1 at 520 eV, with 6 irreducible k-points, Gaussian smearing of 0.15 eV and no spin. For each face the learned potential PET-MAD proposed structures, from the registries that keep a simple perovskite's fourfold axis, at one orientation of the electrode. Where it found several low ones, they were ranked by three DFT steps each, in a film of 9 cation planes whose middle was held as in the bulk. The whole stack's atoms and its third cell vector were then relaxed in r²SCAN+rVV10, with PET-MAD proposing the steps. Every other method is a single point on that structure. A barrier is the distance from the Fermi level to the film's band edge, extrapolated to its outermost cations along the straight line of the electrostatic potential at its middle's atoms, whose slope is the field. In a polar (001) fluorite that line is fitted with a tail from each face, which falls to 31% a plane, so its field is the one that the middle would have without the faces' distortions. r²SCAN+rVV10's edges are those of a crystal that repeats the film's middle, on a Γ-centred mesh and without spin–orbit coupling. Each other method's edges are those, moved by its difference from r²SCAN+rVV10 in the bulk. r²SCAN+rVV10, PBEsol, LDA and RPBE, whose gaps are too small, are each self-consistent in the whole stack. The values with HSE06's edges keep r²SCAN+rVV10's potential and Fermi level in the stack. HSE06's shift of the bulk's edges is calculated with the PAW file Pb_d, and everything else with Pb_d_GW. The polarisation is the Berry phase of the crystal that repeats the middle, and the displacement field adds the electrons' response to the film's field, by PBEsol's optical permittivity. A layer's offset is null where it lacks a fifth or more of the bulk's anions. A contact is a pair within 1.2 times the sum of its covalent radii, and isn't a bond where anions lie between two metals.", "known_errors": "These ideal interfaces miss our marks against measured ones, which are rough, oxidised and full of defects. Our 52 barriers with HSE06's edges are a mean of 0.6 eV (28%) off, counting three that we couldn't calculate as wholly wrong, and their changes between electrodes 0.47 eV (94%), with 71% of signs right. In GaN the Fermi level always came out too near the valence band, by up to 1.2 eV. In our own tests, HSE06 in the whole stack differed from its edges alone by a mean of 0.15 eV, and by up to 0.7 (25%). An electrode twice as thick moved two stacks' barriers by up to 0.07 eV (3%), and Quantum ESPRESSO matched VASP's PBEsol barriers to a mean of 0.01 eV (under 1%). The barriers' changes on switching also miss our mark. Eight are a mean of 0.7 eV (130%) from measured ones, which is worse than guessing no change. SrRuO₃'s screening length on BaTiO₃ is 2.1 and 3.4 times two measured ones. An electrode twice as thick moved two stacks' changes by 0.05 eV (14 and 10%). Faces of nearly the same energy can have very different barriers, and the search can miss a lower one. Between HfO₂, Hf₀.₅Zr₀.₅O₂ and ZrO₂ on one electrode, beyond the usual shift between those films, 30% of the barriers differed by over 0.25 eV (14% of their mean), and the worst by 2.5 eV, which can reverse the change on switching. So such a difference may come from the face that was found, and not from the film or electrode.", "numerical_checks": "The relaxation took 6 DFT points, and left a largest force of 0.017 eV/Å. A single point with spin ended with no moment over 0.05 µB. A finer k-mesh moves PBEsol's barriers by up to 0.034 eV (2.0% of its gap), and the voltage across the film from -0.635 to -0.611 V (by 4%).", "doubts": ["Some of these results are doubtful; see the notes after them."], "the_film's_bulk": {"lattice": "stress-free", "atoms_in_its_cell": 5, "that_cell's_r²SCAN+rVV10_edges_A": [3.879, 3.879, 4.179], "angles_deg": [90.0, 90.0, 90.0], "gaps_eV": {"r²SCAN+rVV10": 2.04, "PBEsol": 1.7, "LDA": 1.64, "RPBE": 1.78, "TASK": 2.55, "HSE06": 2.94}, "the_polar_phase's_r²SCAN+rVV10_polarisation_across_the_film_uC_per_cm2": 91.8, "its_PBEsol_optical_permittivity": 6.77}, "the_electrodes": {"crystal": "CsCl-type NiAl", "face": "Ni-ended NiAl(001)", "r²SCAN+rVV10_bulk_a_b_c_A": [2.857, 2.857, 2.857], "principal_strains_to_fit_the_film_percent": [-4.0, -4.0], "atomic_planes": 7, "atoms_in_its_first_plane": {"Ni": 2}}, "on_switching": {"about": "The downward state is the upward one inverted. Each electrode keeps one registry in both polarities, but its bonding can change. The effective screening length is ε₀ times the barrier's change over the displacement field's, and is negative where that bonding outweighs the imperfect screening.", "either_electrode": {"electron_barrier_with_the_polarisation_pointing_away_less_towards_it_eV": {"r²SCAN+rVV10": 0.68, "PBEsol": 0.63, "LDA": 0.65, "RPBE": 0.65, "the_methods_agree_in_sign": "yes", "PBEsol_on_a_finer_k-mesh": 0.61}, "r²SCAN+rVV10_effective_screening_length_A": 0.036}}, "polarised_upwards": {"outcome": "It stays polar, with 91% of the bulk's polarisation across its middle.", "between_the_outermost_cation_planes_A": 32.99, "barriers_at_the_bottom_and_top_eV": {"HSE06's edges on r²SCAN+rVV10's line-up": {"for_electrons": [1.65, 0.97], "for_holes": [1.27, 1.95]}, "r²SCAN+rVV10": {"for_electrons": [1.12, 0.45], "for_holes": [0.9, 1.57]}, "PBEsol": {"for_electrons": [0.93, 0.3], "for_holes": [0.74, 1.38]}, "LDA": {"for_electrons": [0.89, 0.23], "for_holes": [0.73, 1.38]}, "RPBE": {"for_electrons": [0.97, 0.32], "for_holes": [0.79, 1.44]}, "PBEsol_on_a_finer_k-mesh": {"for_electrons": [0.94, 0.33], "for_holes": [0.73, 1.34]}}, "upward_field_in_the_film_MV_per_cm": {"r²SCAN+rVV10": -2.0, "PBEsol": -1.9, "LDA": -2.0, "RPBE": -2.0}, "r²SCAN+rVV10_in_the_middle": {"upward_polarisation_of_its_structure_at_no_field_uC_per_cm2": 84.0, "upward_displacement_field_uC_per_cm2": 82.7, "strain_across_the_film_percent": -1.0}, "r²SCAN+rVV10_cation_planes_from_the_bottom": {"height_A": [0.0, 1.83, 4.05, 5.98, 8.18, 10.11, 12.31, 14.25, 16.45, 18.39, 20.59, 22.53, 24.73, 26.67, 28.86, 30.81, 32.99], "cations'_offset_above_their_layer's_anions_A": [0.47, 0.26, 0.43, 0.31, 0.41, 0.31, 0.42, 0.31, 0.42, 0.31, 0.41, 0.31, 0.41, 0.31, 0.42, 0.32, 0.38], "that_offset_in_the_bulk_A": [0.47, 0.34, 0.47, 0.34, 0.47, 0.34, 0.47, 0.34, 0.47, 0.34, 0.47, 0.34, 0.47, 0.34, 0.47, 0.34, 0.47], "states_at_the_Fermi_level_per_eV_and_cation": [0.073, 0.022, 0.0013, 0.00056, 4.1e-05, 3e-05, 2.7e-06, 2.1e-06, 2.4e-07, 2.1e-06, 1.2e-06, 3.5e-05, 4.7e-05, 0.00091, 0.0034, 0.016, 0.12], "cations'_mean_Bader_charge_e": [1.36, 2.3, 1.43, 2.29, 1.43, 2.29, 1.43, 2.29, 1.43, 2.29, 1.43, 2.3, 1.43, 2.29, 1.43, 2.29, 1.02]}, "r²SCAN+rVV10_interfaces": {"bottom": {"outermost_cations_to_the_electrode's_first_plane_A": 2.41, "that_plane's_buckling_A": 0.23, "outermost_non-metals'_heights_beyond_those_cations_A": {"O": [0.47]}, "contacts_from_the_film_to_the_electrode": [{"pair": "O–Ni", "per_nm2": 6.6, "shortest_and_mean_A": [1.83, 1.83]}, {"pair": "Pb–Ni", "per_nm2": 6.6, "shortest_and_mean_A": [2.53, 2.53]}], "Bader_charge_of_the_electrode's_nearer_half_e_per_nm2": 1.98, "outermost_non-metals'_mean_Bader_charges_e": {"O": -1.18}, "search": "PET-MAD relaxed 4 structures, and DFT tried 2. In J/m² over the chosen one, as the mean of both polarities, they had 0.00, 0.27 in r²SCAN+rVV10, roughly, and 0.00, 0.19 on PET-MAD."}, "top": {"outermost_cations_to_the_electrode's_first_plane_A": 2.41, "that_plane's_buckling_A": 0.2, "outermost_non-metals'_heights_beyond_those_cations_A": {"O": [-0.38]}, "contacts_from_the_film_to_the_electrode": [{"pair": "Pb–Ni", "per_nm2": 6.6, "shortest_and_mean_A": [2.51, 2.51]}], "Bader_charge_of_the_electrode's_nearer_half_e_per_nm2": -0.85, "outermost_non-metals'_mean_Bader_charges_e": {"O": -1.18}, "search": "PET-MAD relaxed 4 structures, and DFT tried 2. In J/m² over the chosen one, as the mean of both polarities, they had 0.00, 0.27 in r²SCAN+rVV10, roughly, and 0.00, 0.19 on PET-MAD."}}, "r²SCAN+rVV10_structure": {"formula": "Pb9O25Ti8Ni8Al6", "cell_A": [[3.879, 0.0, 0.0], [0.0, 3.879, 0.0], [0.0, 0.0, 46.81]], "atoms_x_y_z_A": "Ni 0.00 0.00 -5.38; Ni 1.94 1.94 -5.36; Al 1.94 0.00 -3.85; Al 0.00 1.94 -3.85; Ni 0.00 0.00 -2.53; Ni 1.94 1.94 -2.30; O 1.94 1.94 -0.47; Pb 0.00 0.00 0.00; O 1.94 0.00 1.56; O 0.00 1.94 1.56; Ti 1.94 1.94 1.83; O 1.94 1.94 3.62; Pb 0.00 0.00 4.05; O 1.94 0.00 5.67; O 0.00 1.94 5.67; Ti 1.94 1.94 5.98; O 1.94 1.94 7.76; Pb 0.00 0.00 8.18; O 1.94 0.00 9.81; O 0.00 1.94 9.81; Ti 1.94 1.94 10.11; O 1.94 1.94 11.90; Pb 0.00 0.00 12.31; O 1.94 0.00 13.94; O 0.00 1.94 13.94; Ti 1.94 1.94 14.25; O 1.94 1.94 16.04; Pb 0.00 0.00 16.45; O 1.94 0.00 18.08; O 0.00 1.94 18.08; Ti 1.94 1.94 18.39; O 1.94 1.94 20.18; Pb 0.00 0.00 20.59; O 1.94 0.00 22.22; O 0.00 1.94 22.22; Ti 1.94 1.94 22.53; O 1.94 1.94 24.31; Pb 0.00 0.00 24.73; O 1.94 0.00 26.36; O 0.00 1.94 26.36; Ti 1.94 1.94 26.67; O 1.94 1.94 28.45; Pb 0.00 0.00 28.86; O 1.94 0.00 30.49; O 0.00 1.94 30.49; Ti 1.94 1.94 30.81; O 1.94 1.94 32.61; Pb 0.00 0.00 32.99; Ni 1.94 1.94 35.30; Ni 0.00 0.00 35.50; Al 1.94 0.00 36.83; Al 0.00 1.94 36.83; Ni 0.00 0.00 38.36; Ni 1.94 1.94 38.42; Al 1.94 0.00 39.92; Al 0.00 1.94 39.92"}}, "notes_on_the_results": {"doubts": ["In this stack, in PBEsol and LDA a band edge at a face is within 0.3 eV of the Fermi level or past it, which may pin those methods there."]}, "run_times": ["r²SCAN+rVV10 relaxation of the film's bulk crystal in VASP (5 atoms): 538 s on 32 vCPUs (AMD EPYC).", "r²SCAN+rVV10, PBEsol, LDA, RPBE, TASK band edges of the film's bulk crystal in VASP (5 atoms): 48 s on 32 vCPUs (AMD EPYC).", "r²SCAN+rVV10, HSE06 band edges of the film's bulk crystal in VASP (5 atoms): 689 s on 32 vCPUs (AMD EPYC).", "r²SCAN+rVV10 Berry phases and PBEsol optical permittivity of the film's bulk crystal in VASP (5 atoms): 880 s on 32 vCPUs (AMD EPYC).", "r²SCAN+rVV10 relaxation of an electrode's bulk crystal in VASP (2 atoms): 205 s on 16 vCPUs (AMD EPYC).", "search for an interface's structure with the learned potential PET-MAD, 2 runs (31 atoms): 22 to 23 s each on 8 vCPUs (AMD EPYC, Intel Xeon).", "first relaxation of a capacitor with the learned potential PET-MAD, 3 runs (36 to 56 atoms): 11 to 12 s each on 8 vCPUs (AMD EPYC).", "r²SCAN+rVV10 relaxation of a capacitor in VASP, with steps from PET-MAD, 3 runs (36 to 56 atoms): 491 to 2,343 s each on 32 vCPUs (AMD EPYC, Intel Xeon).", "r²SCAN+rVV10 single point of a capacitor in VASP, with Bader charges by critic2 (56 atoms): 388 s on 32 vCPUs (AMD EPYC).", "PBEsol, LDA, RPBE single points of a capacitor in VASP (56 atoms): 347 s on 32 vCPUs (AMD EPYC).", "PBEsol single point of a capacitor in VASP (56 atoms): 535 s on 32 vCPUs (AMD EPYC).", "r²SCAN+rVV10 single point of a capacitor with spin in VASP (56 atoms): 1,441 s on 32 vCPUs (AMD EPYC).", "single points of a capacitor in VASP, with no result: 488 s on 32 vCPUs (Intel Xeon).", "r²SCAN+rVV10 band edges and Berry phase of a crystal that repeats the film's middle in VASP (5 atoms): 99 s on 32 vCPUs (AMD EPYC)."]}